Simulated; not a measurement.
{"material": "amorphous La₅₀Pb₁₉Hf₁₇Bi₁₄ oxide", "nominal_atomic_percent": {"Bi": 5.62, "Hf": 6.83, "La": 20.08, "O": 59.84, "Pb": 7.63}, "how_its_cells_were_made": "The learned potential PET-MAD-S 1.6 cooled 6 melts of about 101 atoms (starting temperature 3600 to 4300 K) at 80 to 95 K/ps, with its pressure corrected to DFT's, to 45% of their starting temperature, and then to 300 K in a few ps. VASP, in r²SCAN+rVV10 without spin, then relaxed each glass's atoms and volume at 0 K. Springs kept the hot anions from pairing. So fast a quench leaves more disorder than a real glass has, and the composition may really crystallise or unmix.", "cell": "Number 2 of 6. One cell's values scatter about the glass's.", "atoms_in_the_cell": {"Bi": 5, "Hf": 7, "La": 21, "O": 61, "Pb": 8}, "structure": {"method": "A learned potential's quench, last relaxed in r²SCAN+rVV10 by our DFT code.", "cubic_cell_side_angstrom": 12.069, "positions_angstrom": {"Bi": [[5.07, 2.1, 7.71], [10.0, 3.11, 0.78], [10.26, 6.94, 5.54], [0.8, 9.56, 6.44], [9.89, 0.06, 7.77]], "Hf": [[11.97, 6.13, 8.57], [1.11, 5.19, 5.63], [9.89, 0.34, 2.05], [3.51, 1.84, 10.83], [11.88, 6.42, 2.02], [5.0, 10.79, 10.73], [8.83, 7.62, 1.71]], "La": [[3.07, 9.49, 1.37], [6.67, 10.46, 1.84], [3.95, 1.21, 1.81], [3.36, 6.4, 3.18], [7.34, 1.51, 4.39], [1.01, 2.74, 8.13], [8.02, 7.84, 8.39], [1.15, 3.4, 2.21], [5.55, 5.05, 9.24], [6.54, 11.14, 7.32], [5.87, 7.35, 11.88], [3.95, 11.11, 4.7], [0.62, 0.69, 4.87], [7.3, 1.71, 10.86], [9.02, 10.29, 4.75], [2.81, 5.59, 11.43], [6.66, 5.4, 5.65], [6.08, 4.18, 1.6], [2.64, 11.58, 8.44], [9.26, 3.69, 7.56], [3.77, 3.14, 4.83]], "O": [[6.34, 10.6, 4.8], [6.84, 11.52, 11.63], [3.36, 9.92, 9.87], [7.69, 3.77, 9.29], [4.27, 6.87, 10.02], [3.08, 1.82, 7.12], [1.53, 10.37, 4.65], [5.56, 5.51, 3.64], [4.6, 11.22, 2.45], [8.66, 0.18, 6.06], [5.09, 9.53, 0.23], [4.74, 0.5, 9.57], [9.28, 0.97, 0.07], [10.85, 1.89, 7.36], [0.96, 5.2, 0.85], [2.2, 2.17, 0.35], [1.05, 8.0, 1.82], [3.55, 3.59, 9.85], [0.92, 5.82, 3.67], [9.01, 2.31, 2.49], [6.08, 9.64, 9.26], [1.83, 1.28, 9.73], [10.95, 9.55, 5.85], [10.88, 4.45, 2.41], [1.17, 3.2, 5.26], [8.05, 9.5, 6.8], [5.19, 5.08, 11.8], [8.26, 3.54, 5.3], [5.19, 2.19, 12.01], [1.37, 11.1, 1.74], [0.96, 6.68, 10.13], [10.51, 7.1, 0.53], [10.14, 10.63, 1.18], [11.06, 4.41, 8.89], [8.15, 0.69, 8.77], [0.14, 7.0, 6.61], [7.95, 3.57, 0.16], [10.46, 7.43, 9.16], [5.27, 3.96, 6.7], [11.63, 1.54, 1.72], [4.21, 10.74, 6.96], [7.99, 8.88, 0.38], [0.72, 11.69, 7.0], [10.29, 7.18, 3.17], [4.15, 8.73, 3.57], [7.25, 6.53, 10.17], [3.33, 3.94, 2.57], [3.57, 11.9, 11.83], [5.57, 1.09, 5.95], [8.76, 6.05, 6.93], [3.68, 7.12, 0.94], [1.36, 4.94, 7.68], [7.82, 8.72, 3.16], [2.71, 1.1, 3.94], [10.97, 4.94, 5.62], [7.57, 6.22, 1.32], [3.04, 5.38, 5.3], [8.17, 11.84, 2.97], [6.1, 6.72, 7.56], [10.79, 11.92, 3.82], [5.59, 2.31, 3.19]], "Pb": [[0.72, 0.3, 0.05], [8.97, 10.64, 11.29], [11.61, 8.24, 10.98], [4.21, 8.29, 8.34], [6.06, 8.41, 4.69], [10.37, 3.22, 4.28], [8.87, 5.24, 10.8], [11.96, 9.79, 2.81]]}}, "density": {"method": "The volume that VASP's r²SCAN+rVV10 gave after the learned potential's quench.", "known_error": "It was 4% from the measured density (root mean square) in 45 oxide glasses and dense films.", "g_per_cm3": 7.41}, "thermal_conductivity": {"method": "Calculated by the harmonic theory of Allen and Feldman, in r²SCAN+rVV10 without spin, by our plane-wave PAW DFT code. That relaxed the cell's atoms again at its volume, to 0.003 eV/Å, and found its force constants by perturbation theory, at 500 eV and Γ. They were interpolated to 4×4×4 wavevectors, with the long-ranged forces of the Born charges. A mode's diffusivity sums its couplings to the others by the heat flux, and we gave that sum's delta function a Gaussian's standard deviation of 0.76 meV, which is four spacings of the lower half of the modes. The modes have Bose–Einstein statistics, and the structure is frozen at every temperature. Anharmonicity, the long free paths of sound waves, any electrons' heat and a film's interfaces are left out.", "known_error": "It usually reads low, and it failed its check on films. For about 55 bulk oxide glasses at room temperature, it gave a median 0.8 of the measured value, and 0.65 to 1.1 for eight in ten. About a quarter of those were measured as diffusivities, which we multiplied by our own heat capacities. For 19 oxide and nitride films the median was 0.8 too, but that range was 0.5 to 1.6, and it predicted the changes between one laboratory's films no better than assuming none. In–Zn and In–Ga–Zn oxides read 0.45 to 0.75, and no oxide of Hf or Zr could be checked. Other temperatures are nearly unchecked, and the cold values can be much lower still, as Si₃N₄'s was at 100 K.", "cautions": ["Some of these results are doubtful; see the notes after them."], "at_300_k_w_per_m_k": 0.598, "along_x_y_and_z_at_300_k_w_per_m_k": [0.612, 0.605, 0.578], "by_temperature_w_per_m_k": {"100 K": 0.34, "150 K": 0.447, "200 K": 0.519, "250 K": 0.566, "300 K": 0.598, "400 K": 0.635, "500 K": 0.654, "600 K": 0.665}, "notes_on_the_results": {"cautions": ["In this cell, some interpolated modes away from Γ are imaginary, and are left out."]}}, "dielectric_response": {"method": "Perturbation theory in r²SCAN+rVV10 by our DFT code, on a shifted 2×2×2 mesh, with the ions' part from the harmonic modes at Γ. One soft mode can dominate that part in a cell.", "known_error": "These weren't themselves checked against measurements. In 356 oxide cells both constants were a median 2% above those of a method in VASP, whose static constant erred by about 25% against measured oxides. That one was 1.6 to 1.8 times too high for five of nine films with much La or Zr, and only 0.4 to 0.6 of the four highest measured constants, those of Nb₂O₅, SrTa₂O₆, LaLuO₃ and a bismuth borate.", "electronic_dielectric_constant": 4.58, "static_dielectric_constant": 25.3, "mean_born_charges_e": {"Bi": 3.44, "Hf": 4.74, "La": 4.17, "O": -2.63, "Pb": 2.81}}, "run_times": ["r²SCAN+rVV10 relaxation, perturbation theory with a field and Allen–Feldman sums in our DFT code (102 atoms): 916 s on 16 vCPUs (AMD EPYC)."]}